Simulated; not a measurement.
{"formula": "Fr2RuBr6", "space_group": "Fm-3m", "property": "electric field gradients and quadrupole couplings", "method": {"name": "r²SCAN+rVV10", "program": "dft", "known_error": "In our tests on 74 crystals, none a known magnet or with a U, 83 quadrupole couplings lay typically 10% from the measured ones, but small ones can be far off, and in four salts with nearly degenerate d orbitals Fe's Mössbauer splittings were mostly 1.6 to 3 times too large."}, "notes": ["The gradients are for atoms at rest. Vzz is the tensor's principal value of largest size. A coupling is the size of eQVzz/h, for the isotope's tabulated quadrupole moment Q (Stone, IAEA, INDC(NDS)-0833, 2021).", "We haven't compared a gradient at Fr with measurement, so the known error doesn't cover it.", "The gradients are those of the magnetic state, whose order, uneven filling of the orbitals or slight distortion can give a site a gradient or an asymmetry that the structure's symmetry forbids. Where it makes a site's atoms differ, the largest is given. An NQR line leaves out the hyperfine field of that order, which would split it.", "The values leave out spin–orbit coupling.", "The remaining notes are on the crystal's structure and ground state.", "Nearly all the compounds of Fr from which the hull is built are copies of like elements' compounds, so a missing competing phase is likelier than usual.", "Without a U, the gap in r²SCAN+rVV10 of a compound with moments on an open d shell can be several times too narrow.", "r²SCAN+rVV10 can choose the wrong magnetic order, or give one to a crystal that really has none."], "caution": "The crystal's structure or ground state is in some doubt; see the notes after the results.", "structure": {"cell": {"a": 10.703}, "sites": [["Fr", "8c", 0.25, 0.25, 0.25], ["Ru", "4a", 0, 0, 0], ["Br", "24e", 0.2337, 0, 0]], "relaxed_in": "r²SCAN+rVV10", "starting_structure": "a guess, made by putting other elements into another crystal's structure, with its cell estimated from like compounds, by learned potentials and a fit to DFT's volumes"}, "values": {"sites": {"Fr": {"Vzz_1e21_V_per_m2": -2.93, "asymmetry": 0.0}, "Ru": {"Vzz_1e21_V_per_m2": -20.1, "asymmetry": 0.0, "isotope": "101Ru", "quadrupole_coupling_size_MHz": 223, "highest_NQR_line_MHz": 66.9}, "Br": {"Vzz_1e21_V_per_m2": 37.7, "asymmetry": 0.17, "Vzz_axis": "along ⟨100⟩ (towards a neighbouring Ru)", "isotope": "79Br", "quadrupole_coupling_size_MHz": 281, "highest_NQR_line_MHz": 141}}}, "ground_state": {"method": "r²SCAN+rVV10", "program": "dft", "energy_above_hull_meV_per_atom": 0, "magnetic_order": "ferromagnetic", "kind_of_order_is_decided_in_this_method": false}, "notes_on_the_results": {"notes": ["By Löwdin's projections, Br's p orbital along the axis of Vzz holds 1.58 electrons, and the two across it 1.92 each on average. These counts move charge from anions to cations, so they compare only between sites with like neighbours, and to about 0.03 electron. In our tests such counts followed large changes of a gradient, but not always those of about 10%.", "The remaining notes are on the crystal's structure and ground state.", "The ground state leaves out spin–orbit coupling, which is strong on Ru, and can change or remove the moments, and with them the order and any gap."]}, "run_times": {"this_property": ["r²SCAN+rVV10 single point with electric field gradients (9 atoms, 5×5×5 k-mesh, spin-polarised): 1.9 min on 4 vCPUs (Intel Xeon).", "r²SCAN+rVV10 single point (9 atoms, 5×5×5 k-mesh, spin-polarised): 2.2 min on 4 vCPUs (Intel Xeon).", "Together these used 16 vCPU-minutes."]}}